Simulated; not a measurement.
{"formula": "Ge4Se3S", "space_group": "P-1", "property": "doping limits", "method": {"name": "r²SCAN+rVV10 supercells of the charged native defects, at one k-point, corrected for their size, and set against HSE06's band edges, with the energies of some that come near setting a limit from a larger supercell of 144 atoms", "program": "VASP 6.6.1, with our DFT code for the band edges and the permittivity, and pydefect 0.10.1 for the correction", "known_error": "Where two crystals' limits differed by 0.75 eV or more, the one with the lower value had reached the higher measured carrier density in 26 of 26 p-type pairs, mostly against three oxides, and 36 of 47 n-type ones, and in wide gaps the limits can be too hopeful by 0.7 eV or more."}, "notes": ["A limit is the Fermi level at which the first of these native defects costs nothing, and says nothing of whether a dopant dissolves or is shallow.", "The remaining notes are on the crystal's structure and ground state.", "The gap in r²SCAN+rVV10 is typically 20 to 30% too narrow, by our tests."], "structure": {"cell": {"a": 5.877, "b": 5.877, "c": 11.481, "alpha": 101.78, "beta": 102.24, "gamma": 100.62}, "sites": [["Ge", "2i", 0.1279, 0.2457, 0.1247], ["Ge", "2i", 0.2415, 0.6162, 0.6207], ["Ge", "2i", 0.244, 0.8698, 0.3799], ["Ge", "2i", 0.3624, 0.255, 0.8678], ["Se", "2i", 0.2074, 0.6968, 0.1511], ["Se", "2i", 0.2975, 0.8065, 0.8499], ["Se", "2i", 0.3034, 0.2988, 0.3547], ["S", "2i", 0.1889, 0.2113, 0.6501]], "relaxed_in": "r²SCAN+rVV10", "starting_structure": "an ordered model of a disordered alloy, made by putting other elements into a structure from the Materials Project or the Crystallography Open Database and relaxing it with the learned potential PET-OMat"}, "values": {"host_band_gap_eV": 1.45, "p_type_limit_above_valence_band_eV": -0.3, "n_type_limit_below_conduction_band_eV": 0.57, "growth_for_these_limits": "the only one that competing phases leave"}, "ground_state": {"method": "r²SCAN+rVV10", "program": "our DFT code", "energy_above_hull_meV_per_atom": 31, "magnetic_order": "none"}, "notes_on_the_results": {"notes": ["The limits are from vacancies of Ge, Se and S; interstitial Ge, Se and S; the antisites S on Ge, Se on Ge, Ge on S and Ge on Se. Of the sites of Ge, only three were calculated. Net charges are in brackets, with any spin. With its electrons paired, each is taken at its usual charges. Unpaired electrons are tried where one of those states has a level for them. A listed state needn't be the defect's stable one anywhere in the gap, and at a high charge may include carriers that the host traps beside it. The supercell has 64 atoms, and its images lie 11.8 Å apart. There, at one mean-value k-point, away from Γ, VASP relaxed 107 defect structures with PBEsol, and then, with r²SCAN+rVV10, each defect's best at each charge that it held. A relaxation stops, often at its first step in the second functional, once it is predicted to gain under 4 meV more in the first or 8 meV in the second, and that gain is counted. One that runs out of steps may have up to 50 meV left. The size correction (after Kumagai and Oba) uses a static permittivity of 17 to 22 by axis.", "Aligned by the mean electrostatic potential, HSE06's valence-band top lies 0.15 eV below r²SCAN+rVV10's, and its conduction-band bottom 0.21 eV above r²SCAN+rVV10's, whose gap is 1.10 eV with the supercell's settings. The chemical potentials are bounded by the crystal's competing phases, calculated in our DFT code with r²SCAN+rVV10 at 0 K. Any lower form of its own formula is ignored. These energies put the crystal 31 meV per atom above its competing phases of other formulas, so it is taken as level with them, which narrows the chemical potentials' range or fixes them.", "With r²SCAN+rVV10, VASP also relaxed the defects that come within 0.2 eV of setting a limit in a larger supercell, of 144 atoms whose images lie 15.6 Å apart, and corrected them likewise. That changed their energies by +0.04 eV for interstitial Ge (4+), −0.04 eV for interstitial Ge (3+, spin 1/2), −0.11 eV for interstitial Ge (2+) and −0.06 eV for the Ge vacancy (2−). The results include those changes, while the structures and the other defects' energies are the first cell's. The first cell alone gave a p-type limit of −0.29 eV and an n-type limit of 0.54 eV. In our tests, doubling the cell once more moved such defects' pinning levels by 0.03 eV on average, either way, and by 0.16 at most.", "p-type limit: −0.30 eV, counted from the valence-band top into the gap, and so inside the band. Only with the Fermi level there would interstitial Ge (4+) cost nothing. By HSE06's edges that is too near the edge to tell whether p-type doping is hindered. This is with chemical potentials, counted from the elements at 0 K, of 0.00 eV for Ge, −0.48 eV for Se and −0.60 eV for S, in equilibrium with elemental Ge, solid GeS₂ from the Materials Project and solid GeSe from Alexandria. The limit depends on how stable solid GeSe really is, for which only a predicted structure was used.", "In that growth, with the Fermi level at the valence-band top, the formation energies, in the order in which the donors would pin it, are 1.18 eV for interstitial Ge (4+), 0.87 eV for interstitial Ge (2+), 1.35 eV for interstitial Ge (3+, spin 1/2), 1.00 eV for the Se vacancy (2+), 1.10 eV for the S vacancy (2+), 1.95 eV for Se on Ge (2+), 2.37 eV for S on Ge (2+), 1.53 eV for the S vacancy (+, spin 1/2), 1.97 eV for Se on Ge (+, spin 1/2) and 2.30 eV for S on Ge (+, spin 1/2). Where a defect costs more at a greater charge, by these energies it never takes that charge with the Fermi level in the gap. Interstitial Ge (4+) has 1 S at 2.25 Å and 3 Se at 2.37 to 2.41 Å, and 3 Ge atoms have moved 1.1 to 1.4 Å away from it.", "n-type limit: 0.57 eV, counted from the conduction-band bottom into the gap. With the Fermi level there, the Ge vacancy (2−) costs nothing. This is in the same growth.", "In that growth, with the Fermi level at the conduction-band bottom, the formation energies, in the order in which the acceptors would pin it, are −1.15 eV for the Ge vacancy (2−), 0.03 eV for Ge on Se (2−), 0.04 eV for Ge on S (2−), 0.69 eV for the Se vacancy (2−), 0.71 eV for the S vacancy (2−), 1.13 eV for interstitial S (2−), 1.27 eV for interstitial Se (2−), 0.82 eV for Ge on S (−, spin 1/2), 0.91 eV for Ge on Se (−, spin 1/2), 1.16 eV for the Se vacancy (−, spin 1/2), 1.19 eV for the S vacancy (−, spin 1/2), 1.64 eV for interstitial S (−, spin 1/2) and 1.84 eV for interstitial Se (−, spin 1/2). Around the Ge vacancy (2−), its nearest S (at first 2.44 Å away) moves about 0.15 Å outwards, and its 2 nearest Se (at first 2.56 Å away) move by under 0.05 Å on average."]}, "run_times": {"this_property": ["Our DFT code, r²SCAN single point (16 atoms, 32 k-points): 13 s on 4 vCPUs (AMD EPYC).", "Our DFT code, r²SCAN single point (16 atoms, 140 k-points): 18 s on 16 vCPUs (AMD EPYC).", "Our DFT code, r²SCAN single point with band energies, 3 runs (16 atoms): from 8 s (60 k-points, bands at 4 k-points) to 20 s (32 k-points, bands at 133 k-points) on 16 vCPUs (AMD EPYC), summing to 41 s.", "Our DFT code, r²SCAN single point with band energies (16 atoms, 32 k-points, bands at 15 k-points): 17 s on 4 vCPUs (AMD EPYC).", "Our DFT code, HSE06 single point with band energies (16 atoms, 60 k-points, bands at 9 k-points): 6.8 min on 32 vCPUs (AMD EPYC).", "Our DFT code, r²SCAN DFPT Γ-point phonons, permittivity and Born charges with their ground state (16 atoms, 84 k-points, 216-point k-mesh for the density and further k-points of its own for the field's response): 7.6 min on 16 vCPUs (AMD EPYC).", "pydefect, finite-size charge corrections, 134 runs: 2 to 3 s each on 4 vCPUs, summing to 5.7 min.", "Its runs, timed or not, include those on the perfect crystal, and any on an element, but not those behind its hull of competing phases."]}}